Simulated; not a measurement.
{"formula": "AgAl3As2Se2", "space_group": "P-4m2", "property": "point defect", "of": {"defect": "Se vacancy"}, "method": {"name": "DD-RSH-CAM supercell at one k-point, with the atoms held where r²SCAN left them after a search in PBEsol, and corrected for its size", "program": "VASP 6.6.1, with our DFT code for the band gap and the permittivities, and pydefect 0.10.1 for the correction", "known_error": "Seven anion vacancies' levels were 0.2 eV from measured ones on average."}, "notes": ["Charges from +2 to −2 were calculated, in a supercell of 64 atoms whose images lie 11.3 Å apart. There, at one mean-value k-point, away from Γ, VASP relaxed 14 defect structures with PBEsol, and then, with r²SCAN, the best at each charge that the defect held. A relaxation stops, often at its first step in the second functional, once it is predicted to gain under 4 meV more in the first or 8 meV in the second, and that gain is counted. One that runs out of steps may have up to 50 meV left. The size correction (after Kumagai and Oba) uses a static permittivity of 8.9 to 9.4 by axis.", "Only the nearest neighbours are listed, so longer bonds may be left out.", "The remaining notes are on the crystal's structure and ground state.", "r²SCAN puts Cu's and Ag's filled d levels too high, so such a compound's gap is typically 0.6 to 1.1 eV too narrow, and can close."], "structure": {"cell": {"a": 3.989, "c": 11.963}, "sites": [["Ag", "1a", 0, 0, 0], ["Al", "1d", 0, 0, 0.5], ["Al", "2f", 0.5, 0.5, 0.2622], ["As", "2g", 0, 0.5, 0.3806], ["Se", "2g", 0, 0.5, 0.8536]], "relaxed_in": "r²SCAN", "starting_structure": "a calculated one, made by putting other elements into a structure from the Materials Project or the Crystallography Open Database and relaxing it with the learned potential PET-OMat"}, "values": {"host_band_gap_eV": 2.44, "stable_charges": [2, 0, -1, -2], "transition_levels": [{"charges": "+2/0", "above_valence_band_eV": 0.67, "below_conduction_band_eV": 1.77}, {"charges": "0/-1", "above_valence_band_eV": 1.41, "below_conduction_band_eV": 1.04}, {"charges": "-1/-2", "above_valence_band_eV": 2.04, "below_conduction_band_eV": 0.4}]}, "ground_state": {"method": "r²SCAN", "program": "our DFT code", "energy_above_hull_meV_per_atom": 18, "magnetic_order": "none"}, "notes_on_the_results": {"notes": ["VASP then ran DD-RSH-CAM on five of the defect's structures and on the perfect cell, with the atoms held. Those are the states that were stable in r²SCAN or might become so, and the hybrid hasn't tested any other charge. The valence-band top is the perfect cell's highest level, moved by r²SCAN's step from its k-point to the true top, and the gap of 2.4 eV is DD-RSH-CAM's by our DFT code. DD-RSH-CAM's share of exact exchange falls from 100% at short range to 14% at long range, which is the inverse of the crystal's electronic permittivity, and is half way between at 0.4 Å.", "As the Fermi level rises through the gap, the defect's charge goes from +2 to 0, then −1, then −2. (+2/0) lies 0.67 eV above the valence-band top and 1.77 eV below the conduction-band bottom. It takes more than one electron at once (negative U), and there the charge +1 lies 0.80 eV higher. (0/−1) lies 1.41 eV above the valence-band top and 1.04 eV below the conduction-band bottom. (−1/−2) lies 2.04 eV above the valence-band top and 0.40 eV below the conduction-band bottom.", "Counting from the valence-band top, the study from r²SCAN's energies, in HSE06's gap of 2.1 eV, has (+2/0) at 0.14 eV; (0/−1) at 1.17 eV; (−1/−2) at 1.84 eV. That puts (+2/0) 1.92 eV, (0/−1) 0.89 eV and (−1/−2) 0.23 eV below HSE06's conduction-band bottom.", "At a charge of +2, its 2 nearest Al (at first 2.43 Å away) move about 0.65 Å outwards, and its 2 nearest Ag (at first 2.65 Å away) move about 0.75 Å outwards. At a charge of 0, one Ag atom nearby moves 1.9 Å towards the site, and then has 1 Se at 2.59 Å, 1 Ag at 2.62 Å and 2 Al at 2.75 Å, while one other Ag atom moves 1.9 Å towards the site. At a charge of −1, with one unpaired electron and 62% of the atoms' spin on two Al and two Ag, one Ag atom nearby moves 1.8 Å towards the site, and then has 1 Ag at 2.58 Å, 1 Se at 2.59 Å and 2 Al at 2.73 Å, while one other Ag atom moves 1.8 Å towards the site. At a charge of −2, one Ag atom nearby moves 1.7 Å towards the site, and then has 1 Ag at 2.56 Å, 1 Se at 2.59 Å and 2 Al at 2.68 Å, while one other Ag atom moves 1.7 Å towards the site."]}, "run_times": {"this_property": ["Our DFT code, r²SCAN DFPT permittivity and Born charges with their ground state (8 atoms, 100 k-points, further k-points of its own for the field's response): 1.7 min on 4 vCPUs (Intel Xeon).", "Our DFT code, RPA@r²SCAN dielectric matrix at one q-point with its ground state (8 atoms, 4 k-points, 794 empty bands, 150 eV screening cutoff): 13 s on 16 vCPUs (AMD EPYC).", "Our DFT code, DD-RSH-CAM single point (8 atoms, 50 k-points): 36 s on 16 vCPUs (AMD EPYC).", "Our DFT code, DD-RSH-CAM's screened stand-in single point with band energies (8 atoms, 50 k-points, bands at 2 k-points): 74 s on 16 vCPUs (AMD EPYC).", "Our DFT code, r²SCAN single point (8 atoms, 50 k-points): 8 s on 4 vCPUs (AMD EPYC).", "Our DFT code, HSE06 single point with band energies (8 atoms, 50 k-points, bands at 2 k-points): 29 s on 16 vCPUs (AMD EPYC).", "Our DFT code, r²SCAN single point with band energies (8 atoms, 150 k-points, bands at 4 k-points): 11 s on 4 vCPUs (AMD EPYC).", "Our DFT code, r²SCAN DFPT Γ-point phonons, permittivity and Born charges with their ground state (8 atoms, 100 k-points, further k-points of its own for the field's response): 30 s on 16 vCPUs (AMD EPYC).", "pydefect, finite-size charge corrections, 19 runs: 2 to 3 s each on 4 vCPUs (AMD EPYC), summing to 48 s.", "Its runs, timed or not, include those on the perfect crystal, and the semilocal search for the defect's structures."]}}